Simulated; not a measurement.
{"formula": "BaSr5Au6", "space_group": "Cmmm", "property": "plasma frequency and Fermi velocity", "method": {"name": "r²SCAN", "program": "The DFT code and BoltzTraP2 26.3.1", "known_error": "In our tests on 28 metals, its plasma frequencies missed the measured ones by 13% in the median and were mostly too high, most of all in the magnets Fe and FeSn, at 1.7 and 2.6 times the measured."}, "notes": ["BoltzTraP2 interpolated the bands from 5484 irreducible k-points. The sums over the Fermi surface are at 300 K, without spin–orbit coupling. The plasma frequency is Drude's, unscreened. All electrons are taken to have one mean free path λ, which isn't calculated. Correlations that make electrons heavier are left out."], "values": {"plasma_frequency_eV": 4.88, "rms_fermi_velocity_1e5_m_per_s": 6.18, "resistivity_times_mean_free_path_1e-16_ohm_m2": 13.5, "lowest_plasma_frequency_eV": 4.77, "highest_plasma_frequency_eV": 5.05, "resistivity_times_mean_free_path_along_best_axis_1e-16_ohm_m2": 12.9, "resistivity_times_mean_free_path_along_worst_axis_1e-16_ohm_m2": 13.9}, "structure": {"cell": {"a": 5.431, "b": 16.291, "c": 7.665}, "sites": [["Ba", "2a", 0, 0, 0], ["Sr", "2d", 0, 0, 0.5], ["Sr", "4i", 0, 0.3327, 0], ["Sr", "4j", 0, 0.3327, 0.5], ["Au", "4l", 0, 0.5, 0.2605], ["Au", "8n", 0, 0.1699, 0.2536]], "relaxed_in": "r²SCAN", "starting_structure": "a calculated one from the Alexandria database"}, "ground_state": {"method": "r²SCAN", "program": "dft", "energy_above_hull_meV_per_atom": 58, "magnetic_order": "none"}, "notes_on_the_results": {"notes": ["The plasma frequency is 5.05 eV along c, 4.82 along b and 4.77 along a, with a root mean square of 4.88. On their own k-mesh, these sums have 0.67 states per eV and atom at the Fermi level.", "The resistivity times λ is 12.9 × 10⁻¹⁶ Ω m² along c, 13.8 along a and 13.9 along b, with a harmonic mean of 13.5."]}, "run_times": {"this_property": ["r²SCAN single point with band energies, 17 runs (12 atoms, 144 k-points): from 11 s (bands at 50 k-points) to 69 s (bands at 914 k-points) on 16 vCPUs, summing to 11 min.", "BoltzTraP2, band interpolation and Boltzmann transport, 5 runs (12 atoms, 7 bands): from 6 s (50 irreducible k-points) to 32 s (1,881 irreducible k-points) on 4 vCPUs (AMD EPYC), summing to 65 s.", "BoltzTraP2, band interpolation and Boltzmann transport (12 atoms, 7 bands, 5,484 irreducible k-points): 1.8 min on 32 vCPUs (AMD EPYC).", "Together these used 3.9 vCPU-hours."]}}